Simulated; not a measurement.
{"formula": "Sc2HfTaC4", "space_group": "P2/m", "property": "optical response and colour of a metal", "method": {"name": "r²SCAN", "program": "dft", "known_error": "In our tests on 21 metals, its reflectance near 633 nm missed the measured one by 4 percentage points in the median, but by 19 to 28 in copper, TiN and AuAl₂, and in an earlier test by 38 in VN."}, "notes": ["The spectrum is that of independent particles, without local fields or spin–orbit coupling. The free electrons' damping isn't calculated, but taken as 0.1 eV. The transitions between bands are smeared by 0.1 eV, and their lifetimes, which would smooth peaks and dips, are left out.", "A reflectance is a flat surface's at normal incidence, and the colour is that of its mirror reflection in daylight. They and ε are means over polarisations. The film is free-standing and has that mean ε, and the sunlight is AM1.5G. The sphere is far smaller than the wavelength, and a value for a range is a mean over photon energy.", "The lowest plasmon is taken as the first energy at which ε₁ rises through zero with an ε₂ under 2, or under 5 if that zero is sharp. The strongest peak of energy loss can lie far higher. Over 8 eV ε₁ often grazes zero, so the plasmon can be many eV wide, and another zero could have counted. Its energy hasn't been tested against measurement."], "structure": {"cell": {"a": 5.618, "b": 3.242, "c": 5.645, "beta": 109.3}, "sites": [["Sc", "1a", 0, 0, 0], ["Sc", "1e", 0.5, 0.5, 0], ["Hf", "1f", 0, 0.5, 0.5], ["Ta", "1g", 0.5, 0, 0.5], ["C", "2m", 0.2533, 0, 0.7382], ["C", "2n", 0.2607, 0.5, 0.2638]], "relaxed_in": "r²SCAN", "starting_structure": "a calculated one from the Alexandria database"}, "values": {"unscreened_plasma_energy_of_free_electrons_eV": 4.89, "least_unscreened_plasma_energy_over_polarisations_eV": 4.76, "polarisation_of_plasmon_and_onset": "none, as they are those of the mean ε", "lowest_plasmon_eV": 21.11, "interband_onset_eV": null, "reflectance_percent": {"450 nm": 40, "550 nm": 42, "633 nm": 46, "650 nm": 47}, "permittivity_at_633_nm": {"ε1": -0.75, "ε2": 11}, "interband_ε2": {"0.5 eV": 38, "0.75 eV": 38, "1 eV": 25, "1.25 eV": 17, "1.5 eV": 14, "2 eV": 11, "3 eV": 8.9, "5 eV": 7.7}, "plasmonic_quality_−ε1/ε2_at_633_nm": 0.06, "colour_CIELAB": {"L*": 71, "a*": 2, "b*": 3, "C*": 4}, "sunlight_absorbed_by_an_opaque_piece_percent": 45, "daylight_through_a_10_nm_film_percent": 38, "width_of_hyperbolic_range_eV": 0.0, "absorption_of_a_small_sphere_in_water_um2_per_um3": {"400 to 700 nm": 21, "700 to 1350 nm": 8.2}, "mean_interband_ε2_from_800_to_2500_nm": 26}, "ground_state": {"method": "r²SCAN", "program": "dft", "energy_above_hull_meV_per_atom": 50, "magnetic_order": "none"}, "notes_on_the_results": {"notes": ["The free electrons' plasma energy is 4.89 eV (5.0 at 3° from a, 4.9 along b and 4.8 nearly perpendicular to the ab plane). The mean ε₁ first rises through zero at 2.11 eV, but with an ε₂ of 11 that is too damped to count as a plasmon. The lowest zero that is sharp, or has little loss, is the plasmon at 21.11 eV.", "Up to 8 eV, the mean ε₂ of the transitions between bands has a local peak of 8.2 at 6.6 eV. It is already over 1 at 0.3 eV, the lowest energy that is looked at, so no onset is given. A clear window, in which it stays under 1 just above the plasmon, is looked for only where the plasmon lies under 5 eV.", "At 633 nm, depending on the polarisation, the reflectance runs from 44 to 47%, a contrast of 3 points.", "Between 0.5 and 5 eV, a small sphere of it in water absorbs with its most prominent peak at 3.64 eV, where its cross-section for each volume is 40 μm² per μm³ and ε is 0.02 + 6.7i for the polarisation that absorbs most. The sphere's plasmon needs ε₁ near −3.5 and a small ε₂.", "From 7.25 eV to 7.90 eV, ε₁ is negative for one polarisation and positive for another, and that is the widest of several such stretches. But to count as hyperbolic it has to be larger in size than ε₂ in both, and no such range is 0.05 eV wide. Within that stretch it comes nearest at 7.48 eV, where ε is −0.73 + 6.2i along b and 0.38 + 6.7i at 44° from c."]}, "run_times": {"this_property": ["r²SCAN single point with independent-particle optics (8 atoms, 616 k-points, 308-point k-mesh for the optics, 91 bands, k·p interpolation between the k-points): 79 s on 4 vCPUs (AMD EPYC)."]}}